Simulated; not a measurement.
{"formula": "Ba2CaAu4Ga3", "space_group": "P-4m2", "property": "relaxed structure and formation energy", "method": {"name": "r²SCAN", "program": "our DFT code", "known_error": "On alloys and other crystals with few anions or none in our tests, it missed measured formation enthalpies by 0.05 eV per atom and volumes by 1.5% on average. Its competing phases and elements may have used any of our builds. Put on one zero, their energies agreed within 0.13 meV per atom in nine of ten, but about one magnetic run in fifty ended in another state."}, "notes": ["A learned potential took the relaxation's first steps, and DFT finished it. No distortion of lower symmetry was looked for, except any that an order of spins or orbitals brings, so the crystal may be unstable against one.", "The values with spin–orbit coupling rest on a further run, with no atom moved. All the others leave it out. In our tests on six compounds, our DFT code and VASP differed by 0.01 eV per atom on average in the coupling's effect on the formation energy.", "The hull is built from a list of measured and predicted phases of these elements, in the same method. Most of those were relaxed by a learned potential and then loosely by DFT, which in a few left the potential's cell as it was.", "In our tests the cohesive energies of 22 transition metals missed by 0.4 eV per atom on average, and a compound carries its elements' errors in proportion.", "The states at the Fermi level are averaged over about 0.1 eV.", "A label such as Au1 counts that element's sites, in the structure's order.", "The formation energy is relative to bcc Ba, fcc Ca, fcc Au and α-Ga.", "Our list of phases has no other structure of this formula, so none was compared."], "values": {"formation_energy_eV_per_atom": -0.649, "energy_above_hull_meV_per_atom": 89, "cohesive_energy_eV_per_atom": 3.49, "band_gap_eV": 0.0, "states_at_fermi_level_per_eV_per_atom": 0.55, "unenhanced_sommerfeld_coefficient_mJ_per_K2_per_mol_of_atoms": 1.29, "density_g_per_cm3": 8.87, "volume_Å3_per_atom": 24.57, "magnetic_order": "none", "formation_energy_with_spin_orbit_eV_per_atom": -0.66, "band_gap_with_spin_orbit_eV": 0.0, "states_at_fermi_level_with_spin_orbit_per_eV_per_atom": 0.55, "dimensions_of_bonding": 3, "is_polar": false, "nearest_neighbours_Å": {"Au–Ga": 2.63, "Ca–Au": 2.91, "Ba–Au": 3.48}, "neighbours": {"Ba": "8 Au (4 at 3.48 and 4 at 3.56 Å), 7 Ga (4 at 3.57, 1 at 3.82 and 2 at 3.83 Å) and 2 Ca at 3.83 Å", "Ca": "4 Au at 2.91 Å, 4 Ga at 3.31 Å and 4 Ba at 3.83 Å [distorted cuboctahedron]", "Au1 and Au2": "4 Ga at 2.65 Å, 4 Au at 3.31 Å and 4 Ba at 3.48 Å", "Au3": "3 Ga (1 at 2.63 and 2 at 2.91 Å), 2 Ca at 2.91 Å and 4 Ba at 3.56 Å", "Ga1": "4 Au at 2.91 Å, 4 Ca at 3.31 Å and 4 Ba at 3.83 Å [distorted cuboctahedron]", "Ga2": "5 Au (1 at 2.63 and 4 at 2.65 Å) and 4 Ba at 3.57 Å"}, "lowest_mixture_of_other_formulas": [{"formula": "BaAu2", "space_group": "P6/mmm", "share_of_atoms": 0.3, "formation_energy_eV_per_atom": -0.816, "structure_is_from": "the Materials Project"}, {"formula": "CaAuGa", "space_group": "Imm2", "share_of_atoms": 0.3, "formation_energy_eV_per_atom": -0.776, "structure_is_by_analogy": true}, {"formula": "BaAuGa3", "space_group": "Cmcm", "share_of_atoms": 0.25, "formation_energy_eV_per_atom": -0.594, "structure_is_by_analogy": true}, {"formula": "BaAuGa", "space_group": "P2_13", "share_of_atoms": 0.15, "formation_energy_eV_per_atom": -0.738, "structure_is_from": "OQMD"}], "energy_above_that_mixture_meV_per_atom": 89}, "structure": {"cell": {"a": 4.685, "c": 11.19}, "sites": [["Ba", "2g", 0, 0.5, 0.2703], ["Ca", "1a", 0, 0, 0], ["Au", "1c", 0.5, 0.5, 0.5], ["Au", "1d", 0, 0, 0.5], ["Au", "2g", 0, 0.5, 0.8461], ["Ga", "1b", 0.5, 0.5, 0], ["Ga", "2g", 0, 0.5, 0.6114]], "relaxed_in": "r²SCAN", "before_relaxation": {"source": "a calculated one from the Alexandria database", "space_group": "P-4m2", "cell": {"a": 4.731, "c": 11.358}, "sites": [["Ba", "2g", 0, 0.5, 0.2712], ["Ca", "1a", 0, 0, 0], ["Au", "1c", 0.5, 0.5, 0.5], ["Au", "1d", 0, 0, 0.5], ["Au", "2g", 0, 0.5, 0.8467], ["Ga", "1b", 0.5, 0.5, 0], ["Ga", "2g", 0, 0.5, 0.6125]]}}, "notes_on_the_results": {"notes": ["The CaAuGa in the mixture lies 7 meV per atom below a measured form, which is in space group Pnma (COD 1510615).", "No lower state came from starting with parallel spins."]}, "run_times": {"relaxation_and_ground_state": ["The learned potential PET-MAD, first guess at the structure, which DFT may not use (10 atoms): 17 s on 4 vCPUs (AMD EPYC).", "Our DFT code, r²SCAN single point, 5 runs (10 atoms): from 11 s (128 k-points, light settings) to 24 s (384 k-points) on 4 vCPUs, summing to 1.7 min.", "Our DFT code, r²SCAN relaxation (10 atoms, 192 k-points, 6 steps): 28 s on 16 vCPUs (Intel Xeon).", "Our DFT code, r²SCAN single point with band energies (10 atoms, 196 k-points, bands at 101 k-points): 14 s on 16 vCPUs (AMD EPYC).", "Our DFT code, r²SCAN single point with density of states (10 atoms, 72 k-points, 576-point k-mesh for the density of states): 28 s on 4 vCPUs (AMD EPYC).", "Our DFT code, r²SCAN+SOC single point with density of states (10 atoms, 72 k-points, 576-point k-mesh for the density of states): 36 s on 16 vCPUs (AMD EPYC).", "Together these used 31 vCPU-minutes."]}}